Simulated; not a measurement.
{"formula": "SiC", "space_group": "F-43m", "property": "the elastic constants, and the bulk, shear and Young's moduli, in a hybrid", "method": {"name": "small strains in a hybrid, starting from the crystal as relaxed in PBE0", "program": "dft", "run_in": "PBE0", "as_run": ["The DFT code strained the relaxed crystal in PBE0. Its stresses are corrected for a coarse k-mesh by runs of r²SCAN."], "in_general": "The crystal is strained slightly along each independent direction, in the hybrid that relaxed it and its own magnetic order. Each cell's atoms are relaxed on a coarse k-mesh, and r²SCAN's change of stress on a fine one corrects for that, except in a magnetic or correlated insulator, or where a strain nearly closes r²SCAN's gap. The moduli are Hill's means at 0 K. The DFT code relaxes the crystal and each strained cell's atoms, and gives the stresses. Our own scripts combine them and fit the constants."}, "notes": ["The DFT code strained the relaxed crystal in PBE0. Its stresses are corrected for a coarse k-mesh by runs of r²SCAN."], "structure": {"cell": {"a": 4.348}, "sites": [["Si", "4a", 0, 0, 0], ["C", "4c", 0.25, 0.25, 0.25]], "relaxed_in": "PBE0", "starting_structure": "a measured one from the Crystallography Open Database"}, "values": {"bulk_modulus_in_GPa": 233, "shear_modulus_in_GPa": 202, "Young's_modulus_in_GPa": 471}, "notes_on_the_results": {"notes": ["Elastic constants in GPa (atoms relaxed under strains of about 1%): C₁₁ = 418, C₁₂ = 141, C₄₄ = 261.", "A polycrystal, by Hill's mean: bulk modulus 233 GPa, shear modulus 202 GPa, Young's modulus 471 GPa, Poisson's ratio 0.16.", "Held at the hybrid's lattice and not its own, and with its atoms relaxed, r²SCAN gives a bulk modulus of 232 GPa and a shear modulus of 204 GPa."]}, "run_times": {"this_calculation": ["r²SCAN relaxation in a fixed cell for the elastic constants, 3 runs (2 atoms, 10×10×10 k-mesh): from 1 s (1 step) to 5 s (3 steps) on 4 vCPUs (AMD EPYC), summing to 10 s.", "PBE0 relaxation in a fixed cell for the elastic constants, 2 runs (2 atoms, 6×6×6 k-mesh, 3 steps): 11 to 17 s each on 16 vCPUs (AMD EPYC).", "r²SCAN single point for the elastic constants, 4 runs (2 atoms): from 1 s (6×6×6 k-mesh) to 2 s (10×10×10 k-mesh) on 4 vCPUs (AMD EPYC), summing to 5 s.", "Together these used 8.5 vCPU-minutes."]}}